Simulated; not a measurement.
{"material": "amorphous Si₈₈H₁₂ at 2.281 g/cm³", "nominal_atomic_percent": {"H": 12.0, "Si": 88.0}, "how_its_cells_were_made": "Learned potentials (NEPs) cooled 6 melts of about 109 atoms (starting temperature 2000 to 2200 K) at 4.7 to 74 K/ps, at the stated density. Of several coolings of each, the amorphous one of lowest energy was annealed by the learned potential PET-MAD. The amorphous ones were 6 from NEP89. VASP, in r²SCAN+rVV10 without spin, then relaxed each glass's atoms at 0 K. Springs hindered gas molecules from forming while it was hot. The density is an input. So fast a quench leaves far more dangling bonds than a real film has, and the composition may really crystallise or unmix.", "cell": "Number 5 of 6. One cell's values scatter about the glass's.", "atoms_in_the_cell": {"H": 14, "Si": 98}, "structure": {"method": "A learned potential's quench, last relaxed in r²SCAN+rVV10 by our DFT code.", "cubic_cell_side_angstrom": 12.628, "positions_angstrom": {"H": [[4.58, 9.98, 7.06], [7.52, 9.39, 4.25], [3.72, 7.89, 4.63], [6.25, 8.19, 1.96], [4.24, 7.57, 1.65], [5.02, 6.74, 3.16], [4.32, 7.66, 7.61], [2.72, 6.17, 0.85], [6.05, 10.24, 2.87], [1.77, 9.09, 3.84], [3.54, 10.23, 5.04], [2.55, 10.03, 7.64], [0.07, 7.01, 2.15], [9.32, 6.58, 6.44]], "Si": [[9.81, 4.76, 1.84], [3.77, 9.93, 10.26], [5.2, 4.07, 7.29], [12.08, 10.97, 3.96], [1.19, 6.96, 10.6], [1.22, 12.46, 4.08], [2.6, 4.79, 1.4], [5.16, 12.05, 0.52], [8.51, 12.01, 2.09], [10.22, 7.93, 3.83], [12.51, 10.31, 6.2], [2.21, 11.41, 11.09], [10.78, 8.26, 9.05], [12.59, 5.27, 11.68], [5.77, 3.72, 0.07], [0.63, 12.57, 6.3], [5.46, 1.39, 9.76], [4.47, 0.24, 7.97], [4.1, 4.59, 9.39], [10.37, 5.54, 12.38], [8.69, 7.32, 9.35], [7.07, 9.18, 8.62], [11.99, 11.7, 9.32], [0.02, 10.65, 11.22], [7.87, 12.19, 6.73], [2.49, 3.22, 4.67], [5.26, 5.36, 3.69], [0.93, 6.35, 4.79], [6.53, 5.9, 12.13], [6.69, 5.77, 6.86], [12.6, 2.27, 1.48], [4.61, 3.83, 2.05], [8.61, 8.71, 12.58], [1.37, 0.38, 9.67], [1.67, 9.02, 7.0], [8.14, 3.16, 2.44], [9.83, 11.61, 3.97], [5.68, 7.4, 8.21], [6.88, 2.6, 6.67], [8.56, 5.6, 10.95], [8.71, 3.32, 10.52], [2.54, 10.27, 1.83], [7.36, 5.36, 4.61], [3.71, 1.98, 3.15], [8.52, 3.22, 4.98], [10.82, 4.69, 8.15], [11.74, 6.74, 7.59], [8.65, 10.06, 7.05], [2.29, 8.2, 4.91], [10.85, 2.29, 10.66], [9.11, 1.44, 1.33], [5.01, 10.6, 8.36], [6.26, 11.68, 2.52], [10.73, 4.2, 4.94], [2.05, 5.52, 6.65], [0.16, 10.16, 1.95], [1.5, 3.14, 6.82], [12.1, 8.46, 10.93], [10.88, 10.22, 7.82], [4.29, 2.92, 10.99], [9.35, 0.79, 5.39], [2.02, 2.33, 10.87], [1.82, 1.03, 2.15], [8.66, 6.46, 2.97], [8.9, 9.6, 4.78], [11.32, 6.52, 5.3], [9.29, 10.9, 0.25], [10.58, 0.77, 8.96], [3.94, 4.81, 5.52], [3.23, 7.84, 11.18], [1.82, 3.86, 9.1], [3.78, 8.61, 0.69], [1.3, 7.04, 8.23], [5.25, 9.98, 12.1], [7.28, 7.36, 1.29], [11.71, 3.88, 2.88], [11.7, 8.13, 2.01], [4.92, 0.19, 4.03], [12.18, 4.03, 9.84], [6.48, 0.45, 11.6], [8.84, 5.79, 7.64], [11.11, 1.14, 0.14], [11.84, 3.25, 6.66], [1.24, 4.69, 3.28], [5.87, 0.55, 6.15], [11.23, 1.07, 6.75], [7.45, 2.23, 8.9], [2.27, 0.94, 7.64], [5.03, 6.55, 10.34], [11.54, 11.46, 0.4], [7.22, 9.52, 10.92], [1.19, 3.58, 0.02], [8.14, 11.65, 10.95], [7.62, 2.33, 12.36], [10.69, 7.78, 12.61], [3.19, 11.2, 3.95], [8.41, 0.14, 8.92], [2.84, 12.21, 0.57]]}}, "density": {"method": "It's an input.", "g_per_cm3": 2.28}, "pressure": {"method": "The static pressure at that density, in r²SCAN+rVV10 by our DFT code.", "known_error": "It was within 1.5 GPa of VASP's in 19 films. It depends on the quench, and isn't a prediction of a deposited film's stress.", "gpa": 4.0}, "thermal_conductivity": {"method": "Calculated by the harmonic theory of Allen and Feldman, in r²SCAN+rVV10 without spin, by our plane-wave PAW DFT code. That relaxed the cell's atoms again at its volume, to 0.003 eV/Å, and found its force constants by perturbation theory, at 500 eV and the k-point (¼, ¼, ¼). They were interpolated to 4×4×4 wavevectors. The long-ranged forces of the Born charges are left out in this cell, where the filled and empty levels at that k-point, which may be a defect's, lie within 0.5 eV, and the levels there are smeared by 0.05 eV. A mode's diffusivity sums its couplings to the others by the heat flux, and we gave that sum's delta function a Gaussian's standard deviation of 1.1 meV, which is four spacings of the lower half of the modes. The modes have Bose–Einstein statistics, and the structure is frozen at every temperature. Anharmonicity, the long free paths of sound waves, any electrons' heat and a film's interfaces are left out.", "known_error": "It failed its check, and can read far too low. For 17 films of silicon nitride, silicon and carbon at room temperature, it gave a median 0.7 of the measured value, and 0.4 to 1.0 for eight in ten. It told them apart no better than one constant does. Hydrogenated silicon came out at a third of the measured value, and a bulk diamond-like carbon at under a tenth. Three carbon films read 0.8 to 1.5 at room temperature, and 0.4 to 0.9 at 100 K.", "cautions": ["Some of these results are doubtful; see the notes after them."], "at_300_k_w_per_m_k": 0.64, "along_x_y_and_z_at_300_k_w_per_m_k": [0.689, 0.538, 0.692], "by_temperature_w_per_m_k": {"100 K": 0.392, "150 K": 0.507, "200 K": 0.573, "250 K": 0.614, "300 K": 0.64, "400 K": 0.669, "500 K": 0.683, "600 K": 0.692}, "notes_on_the_results": {"cautions": ["In this cell, halving or doubling the Gaussian changes the value at 100 K by 10%."]}}, "run_times": ["r²SCAN+rVV10 relaxation, perturbation theory and Allen–Feldman sums in our DFT code (112 atoms): 1,498 s on 16 vCPUs (AMD EPYC)."]}